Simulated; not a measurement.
{"formula": "TaSe2", "space_group": "C2/m", "property": "refractive index and optical absorption", "method": {"name": "r²SCAN+rVV10 by independent particles, moved to HSE06's gap, without excitons, local fields, phonons or spin–orbit coupling", "program": "dft", "known_error": "In our tests on 54 crystals with direct gaps over 1.2 eV, it missed the refractive index measured below the gap by 3% on average, while Abbe numbers were about a quarter too high, and absorption near the edge was often only half the measured."}, "notes": ["Local fields would lower the index and the absorption most for light polarised perpendicular to its layers. In our tests on four layered semiconductors, that index less the one within the layers was 0.2 to 0.6 too high, so a large birefringence may be half the real one, and a small one many times too small or of the wrong sign.", "Coordinates of k are in the reciprocal axes of the conventional cell."], "caution": "The crystal's structure or ground state is in some doubt; see the notes after the results.", "structure": {"cell": {"a": 12.292, "b": 3.403, "c": 6.768, "beta": 110.12}, "sites": [["Ta", "4i", 0.1224, 0, 0.0529], ["Se", "4i", 0.216, 0, 0.7544], ["Se", "4i", 0.4759, 0, 0.7588]], "relaxed_in": "r²SCAN+rVV10", "starting_structure": "a calculated one from the Alexandria database"}, "values": {"refractive_index_at_long_wavelengths": 3.77, "electronic_permittivity": 14.2, "refractive_index_at_589_nm": 4.11, "refractive_index_at_589_nm_by_polarisation": {"nearly perpendicular to the ab plane": 2.94, "along b": 4.51, "at 6° from a": 4.77}, "birefringence_at_long_wavelengths": 1.383, "birefringence_at_589_nm": 1.831, "abbe_number": null, "onset_of_direct_absorption_at_1_per_μm_eV": 0.83, "onset_above_band_gap_eV": 0.26, "onset_of_direct_absorption_at_10_per_μm_eV": 1.46, "direct_absorption_at_589_nm_per_μm": 45, "efficiency_of_an_ideal_solar_cell_0.5_μm_thick_by_direct_absorption_percent": 14.7}, "ground_state": {"method": "r²SCAN+rVV10", "program": "dft", "energy_above_hull_meV_per_atom": 56, "magnetic_order": "none"}, "notes_on_the_results": {"notes": ["Every transition is moved up by 0.36 eV, which makes the least direct gap 0.83 eV, as in HSE06. The band gap in HSE06 is 0.57 eV, and without phonons nothing is absorbed between the two.", "The transition across r²SCAN+rVV10's least direct gap, at a point near k = (1, 0.33, −0.5), is weak: its Kane energy 2|p|²/m is 0.52 eV, as a mean over polarisations. The first transition at that point whose mean Kane energy is 1 eV or more lies 2.21 eV higher.", "Some polarisation reaches 1 per μm at 0.83 eV, and at 1.18 eV all of them do, a spread of 0.35 eV. The first polarisation lies at 32° from a and the last along c, 77° apart.", "Up to 8 eV, the mean ε₂, smoothed by 0.1 eV, has peaks of 14 at 2.1 eV, 10 at 3.3 eV and 11 at 5.5 eV.", "Light of 589 nm lies above the direct gap, so the index there is the real part of a complex one, which we haven't tested and which can change fast with the wavelength. The mean index doesn't rise from 656 nm to 486, where it is 4.42 and 3.25, so it has no Abbe number.", "Sunlight (AM1.5G) offers 63.6 mA/cm² above the band gap of 0.57 eV, of which a film 500 nm thick on a mirror, with no reflection at its front, absorbs 52.7 by direct transitions. With only the radiative loss of a perfect absorber with that gap, a film's efficiency would be 14.7%.", "The onsets share the error of HSE06's gap. In our tests on 27 semiconductors to which it gave under 1 eV, HSE06 missed the measured gap by 0.2 eV on average.", "The remaining notes are on the crystal's structure and ground state.", "The crystal lies 56 meV per atom above another structure of this formula, a measured one (COD 2310532) in space group P6_3/mmc.", "In r²SCAN+rVV10, a gap as narrow as this crystal's is often half the real one, or less."]}, "run_times": {"this_property": ["HSE06 single point with band energies, 2 runs (6 atoms, 108 k-points): 21 s (bands at 10 k-points) and 24 s (bands at 7 k-points) on 16 vCPUs (Intel Xeon).", "HSE06 single point (6 atoms, 108 k-points): 9 s on 16 vCPUs (AMD EPYC).", "r²SCAN+rVV10 single point with independent-particle optics (6 atoms, 240 k-points, 120-point k-mesh for the optics, 81 bands, k·p interpolation between the k-points): 23 s on 4 vCPUs (AMD EPYC).", "r²SCAN+rVV10 single point with independent-particle optics (6 atoms, 240 k-points, 1 k-point for the optics, 19 empty bands): 13 s on 4 vCPUs (AMD EPYC).", "Together these used 17 vCPU-minutes."]}}